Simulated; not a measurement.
{"formula": "Pt12AgSn3", "space_group": "P4/mmm", "property": "Mössbauer parameters", "of": {"nucleus": "119Sn"}, "method": {"name": "r²SCAN", "program": "dft", "known_error": "In our tests its isomer shifts missed 27 measured ones by 0.12 mm/s on average, and its splittings were typically a quarter off, and too large for tin(II)."}, "notes": ["The parameters are for atoms at rest. Velocities are for the γ ray of 23.87 keV. The splitting has the sign of eQVzz, for the excited level's tabulated quadrupole moment Q of −132 mb (Stone, IAEA, INDC(NDS)-0833, 2021). A site's number counts its element's sites in the structure's order.", "The isomer shift is against CaSnO₃ or SnO₂, from the density at the nucleus by a straight line that is fitted to the measured shifts of 27 sites. How well it ranks similar crystals hasn't been tested.", "Spin–orbit coupling is left out, which can move the gradients at and beside Pt and Sn. In our tests it moved some heavy elements' by next to nothing, and Bi's in Bi₂Se₃ by over half."], "structure": {"cell": {"a": 4.004, "c": 16.106}, "sites": [["Pt", "1a", 0, 0, 0], ["Pt", "1b", 0, 0, 0.5], ["Pt", "2g", 0, 0, 0.2513], ["Pt", "4i", 0, 0.5, 0.1239], ["Pt", "4i", 0, 0.5, 0.3746], ["Ag", "1c", 0.5, 0.5, 0], ["Sn", "1d", 0.5, 0.5, 0.5], ["Sn", "2h", 0.5, 0.5, 0.2439]], "relaxed_in": "r²SCAN", "starting_structure": "a calculated one from the Alexandria database"}, "values": {"sites": {"Sn1": {"isomer_shift_mm_per_s": 1.4, "quadrupole_splitting_mm_per_s": -0.04, "Vzz_1e21_V_per_m2": 0.49, "asymmetry": 0, "Vzz_axis": "along c"}, "Sn2": {"isomer_shift_mm_per_s": 1.39, "quadrupole_splitting_mm_per_s": 0.08, "Vzz_1e21_V_per_m2": -0.93, "asymmetry": 0, "Vzz_axis": "along c"}}, "mean_isomer_shift_mm_per_s": 1.39}, "ground_state": {"method": "r²SCAN", "program": "dft", "energy_above_hull_meV_per_atom": 21, "magnetic_order": "none"}, "notes_on_the_results": {"notes": ["By Löwdin's projections, Sn1's valence shell holds 1.44 s and 2.57 p electrons, of which the p orbital along the axis of Vzz holds 0.86 electrons, and the two across it 0.86 each on average; Sn2's valence shell holds 1.44 s and 2.60 p electrons, of which the p orbital along the axis of Vzz holds 0.88 electrons, and the two across it 0.86 each on average. These counts move charge from anions to cations, so they compare only between sites with like neighbours, and to about 0.03 electron. In our tests an imbalance of under 0.2 electron followed the gradient poorly. In a few test crystals an s electron was worth about +3.6 mm/s of shift, and a p electron −0.4."]}, "run_times": {"this_property": ["r²SCAN single point with electric field gradients (16 atoms, 726 k-points): 28 s on 16 vCPUs (Intel Xeon).", "r²SCAN single point with electric field gradients (16 atoms, 324 k-points): 95 s on 4 vCPUs (Intel Xeon).", "r²SCAN single point (16 atoms, 864 k-points): 49 s on 16 vCPUs (Intel Xeon).", "Together these used 27 vCPU-minutes."]}}